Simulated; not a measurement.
{"formula": "Tl2Zn3TcF12", "space_group": "R-3m", "property": "Bader charges", "method": {"name": "r²SCAN, with Bader's analysis of the density", "program": "our DFT code", "known_error": "In our tests on over 100 crystals, our DFT code's and VASP's mean charges of an element differed by 0.01 e in the median, and by about 0.3 e at most, in perchlorates, where our DFT code's match a calculation with all the electrons."}, "notes": ["Sites are numbered by element in the order of the structure's list, and are given only where an element's atoms differ by 0.05 e or more.", "A Bader charge is not an oxidation state: in a salt it's usually smaller, and in an alloy it also counts how the atoms share the space.", "Our own script averages the atoms' charges, and gives any maximum of the density on a bond between two like atoms of a non-metal or metalloid to those atoms.", "The values leave out spin–orbit coupling.", "The remaining notes are on the crystal's structure and ground state.", "r²SCAN can choose the wrong magnetic order, or give one to a crystal that really has none."], "caution": "The crystal's structure or ground state is in some doubt; see the notes after the results.", "values": {"mean_charges_e": {"Tl": 0.91, "Zn": 1.53, "Tc": 2.42, "F": -0.74}, "charges_of_unlike_sites_e": {"F1": -0.7, "F2": -0.77}, "mean_basin_volumes_Å3": {"Tl": 34.2, "Zn": 8.6, "Tc": 10.4, "F": 14.8}}, "structure": {"cell": {"a": 7.241, "c": 19.036}, "sites": [["Tl", "6c", 0, 0, 0.4082], ["Zn", "9d", 0.5, 0, 0.5], ["Tc", "3a", 0, 0, 0], ["F", "18h", 0.1274, 0.8726, 0.9423], ["F", "18h", 0.1353, 0.8647, 0.1891]], "relaxed_in": "r²SCAN", "starting_structure": "a calculated one from the Alexandria database"}, "ground_state": {"method": "r²SCAN", "program": "our DFT code", "energy_above_hull_meV_per_atom": 46, "magnetic_order": "ferromagnetic", "kind_of_order_is_decided_in_this_method": false}, "notes_on_the_results": {"notes": ["The basins leave out 2% of the cell, where the density is under 0.001 electrons per bohr³.", "The remaining notes are on the crystal's structure and ground state.", "The magnetic order is undecided, since the lowest states are too close to rank with confidence. The spins lie 7.2 Å or more apart and hardly couple, so they would be paramagnetic at all but the lowest temperatures.", "Without a U, the gap in r²SCAN of a compound with moments on an open d shell can be several times too narrow."]}, "run_times": {"this_property": ["Our DFT code, r²SCAN single point with Bader charges (18 atoms, 150 k-points, spin-polarised): 34 s on 16 vCPUs (Intel Xeon)."]}}